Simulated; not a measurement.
{"formula": "Ta3Rh", "space_group": "Pm-3n", "property": "orbital make-up of the electronic states", "method": {"name": "r²SCAN, with Löwdin's projections of the states", "program": "our DFT code", "known_error": "In our tests on 61 crystals, our DFT code and VASP agreed within 0.05 eV on a centre and 1 point on a share nine times in ten, but another choice of orbitals often changes a share by 10 to 60% of itself, and typically moves a centre by 0.1 eV, or by 0.3 for an early metal's d and 0.7 for a metal's p."}, "notes": ["Our DFT code projects the states on free atoms' orbitals, made orthogonal by Löwdin's method, and our own script averages over energy, so counts and shares are approximate.", "A shell's centre is the mean energy of the middle 80% of its filled states, over all its element's atoms, and its marks are the means around their 10% and 90% points. Its count includes its share of the bonds, so a formally empty shell has one too.", "Energies are from the Fermi level, and states are counted down to −12 eV, or −17 for Ta 5d. A shell may have gaps between its marks, so its centre is a mean and needn't be a level. Weight in a distant band can pull a mark far out, and the centre too.", "Densities of states are of both spins, and are converged to about 5%, except beside narrow peaks and in dips. Those at the Fermi level are averaged over about 0.1 eV, so beside a steep edge they take in its tail.", "The rest of the states lies in shells that aren't named, such as most elements' outer s, or in no orbital, as between the atoms. Most metals' empty p shells aren't projected on, so their neighbours' counts and shares take in part of that weight.", "These states are calculated without spin–orbit coupling, which would split Ta 5d."], "values": {"filled_shells": {"Ta 5d": {"electrons_per_atom": 4.0, "centre_eV": -2.45, "lower_mark_eV": -4.8, "upper_mark_eV": -0.7}, "Rh 4d": {"electrons_per_atom": 8.1, "centre_eV": -3.41, "lower_mark_eV": -4.8, "upper_mark_eV": -1.5}}, "states_at_the_fermi_level_per_eV_per_atom": 0.37, "mean_states_per_eV_per_atom_in_ranges_from_the_fermi_level": {"−1.5 to 0 eV": 0.8, "−0.3 to 0 eV": 0.42, "0 to 0.3 eV": 0.46, "0 to 1.5 eV": 0.89}, "shares_at_the_fermi_level_percent": {"Ta 5d": 70, "Rh 4d": 19, "the rest": 11}, "states_at_the_fermi_level_per_eV_per_atom_of_its_element": {"Ta 5d": 0.34, "Rh 4d": 0.27}}, "structure": {"cell": {"a": 5.138}, "sites": [["Ta", "6c", 0.25, 0, 0.5], ["Rh", "2a", 0, 0, 0]], "relaxed_in": "r²SCAN", "starting_structure": "a calculated one, made by putting other elements into a structure from the Materials Project or the Crystallography Open Database and relaxing it with the learned potential PET-OMat"}, "ground_state": {"method": "r²SCAN", "program": "our DFT code", "energy_above_hull_meV_per_atom": 0, "magnetic_order": "none"}, "notes_on_the_results": {"notes": ["Within 1.5 eV of the Fermi level the density of states, per eV and atom and averaged over about 0.1 eV, is highest (1.62) at +0.45 eV. It stays above half of that from +0.28 to +0.72 eV. Within 1.5 eV of the Fermi level it is lowest (0.37) at the Fermi level."]}, "run_times": {"this_property": ["Our DFT code, r²SCAN single point with density of states (8 atoms, 7×7×7 k-mesh, 13×13×13 k-mesh for the density of states): 16 s on 4 vCPUs (AMD EPYC)."]}}